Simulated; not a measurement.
{"formula": "CuGa6Sb7Te8Cl24", "space_group": "P-1", "property": "surface energy and band edges", "of": {"face": "(0 0 1)", "termination": "half a plane of Cl, with Cl at 1.26 Å, half a plane of Cl at 1.43 Å and Ga at 1.77 Å beneath it as cut"}, "method": {"name": "r²SCAN+rVV10 on a slab", "program": "dft"}, "notes": ["The cut isn't flat, but goes round some atoms.", "The cut breaks 2.9 Sb–Cl (3.14 to 3.20 Å) bonds per nm², for the two new faces together.", "The slab is bare and stoichiometric. A learned potential (PET-OMat) chose its cut and starting positions, from which r²SCAN+rVV10 relaxed it, with its middle held.", "The values leave out spin–orbit coupling.", "The remaining notes are on the crystal's structure and ground state.", "r²SCAN+rVV10 puts Cu's and Ag's filled d levels too high, so such a compound's gap is typically 1 to 2 eV too narrow, and can close.", "With spin–orbit coupling a gap in r²SCAN+rVV10 is usually too narrow, so it needn't be nearer the real one than the gap without."], "caution": "Some of these results are doubtful; see the notes after them.", "structure": {"cell": {"a": 11.68, "b": 11.967, "c": 12.315, "alpha": 112.16, "beta": 111.46, "gamma": 100.39}, "sites": [["Cu", "1a", 0, 0, 0], ["Ga", "2i", 0.0235, 0.7119, 0.798], ["Ga", "2i", 0.0807, 0.7833, 0.3932], ["Ga", "2i", 0.3762, 0.1659, 0.2416], ["Sb", "1e", 0.5, 0.5, 0], ["Sb", "2i", 0.2914, 0.1942, 0.6329], ["Sb", "2i", 0.352, 0.7761, 0.0945], ["Sb", "2i", 0.3564, 0.5377, 0.2573], ["Te", "2i", 0.2387, 0.5013, 0.9903], ["Te", "2i", 0.3922, 0.209, 0.8902], ["Te", "2i", 0.3925, 0.4688, 0.7223], ["Te", "2i", 0.4639, 0.8162, 0.3667], ["Cl", "2i", 0.0224, 0.1058, 0.6825], ["Cl", "2i", 0.0301, 0.7047, 0.9746], ["Cl", "2i", 0.0402, 0.325, 0.5562], ["Cl", "2i", 0.0515, 0.9184, 0.8433], ["Cl", "2i", 0.1197, 0.6537, 0.2412], ["Cl", "2i", 0.1593, 0.4199, 0.3799], ["Cl", "2i", 0.2019, 0.6889, 0.7877], ["Cl", "2i", 0.2432, 0.2273, 0.1161], ["Cl", "2i", 0.2748, 0.9104, 0.5696], ["Cl", "2i", 0.2656, 0.0333, 0.2814], ["Cl", "2i", 0.4836, 0.6554, 0.5734], ["Cl", "2i", 0.4754, 0.0737, 0.1365]], "relaxed_in": "r²SCAN+rVV10", "starting_structure": "a calculated one from the Materials Project", "slab": {"atoms": 138, "thickness_A": 30.1, "surface_cell": {"a": 11.68, "b": 11.97, "gamma": 100.4}}}, "values": {"surface_energy_J_per_m2": null, "ionisation_energy_eV": null, "electron_affinity_eV": null}, "ground_state": {"method": "r²SCAN+rVV10", "program": "dft", "energy_above_hull_meV_per_atom": 0, "magnetic_order": "none"}, "notes_on_the_results": {"notes": ["More than 3.5 Å below the face, neighbouring atoms move 1.2 Å against each other as the slab relaxes, so it may no longer be a piece of this crystal. So its figures are unreliable, and none is given as a value.", "The remaining notes are on the crystal's structure and ground state.", "The ground state's band edges weren't searched for again with spin–orbit coupling, so its gap with that may be too wide."], "on_the_method": {"known_error": "None applies, since it gives no value."}}, "run_times": {"this_property": ["The learned potential PET-OMat, first guess at the structure, which DFT may not use (46 atoms): 14 s on 4 vCPUs (Intel Xeon).", "The learned potential PET-OMat, screening and relaxations of candidate slabs, 5 runs (at most 128 atoms): from 94 s (1 face) to 11 min (12 faces) on 16 vCPUs, summing to 20 min.", "r²SCAN+rVV10 relaxation in a fixed cell, 3 runs (cell with vacuum): from 90 s (92 atoms, 4 k-points, 7 steps) to 3.5 min (138 atoms, 4 k-points, 10 steps) on 16 vCPUs, summing to 8.0 min.", "r²SCAN+rVV10 single point, 22 runs: from 15 s (46 atoms, 12 k-points) to 12 min (138 atoms, 25 k-points, cell with vacuum) on 16 vCPUs, summing to 85 min.", "r²SCAN+rVV10 single point with band energies, 3 runs: from 12 s (46 atoms, 8 k-points, bands at 1 k-point) to 4.8 min (138 atoms, 9 k-points, bands at 14 k-points, cell with vacuum) on 16 vCPUs (AMD EPYC), summing to 5.3 min.", "HSE06 single point with band energies (46 atoms, 8 k-points, bands at 1 k-point): 45 s on 32 vCPUs (AMD EPYC).", "Together these used 32 vCPU-hours.", "These runs were for 7 cuts of its faces together."]}}